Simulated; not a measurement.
{"formula": "BiScSe3", "space_group": "R3m", "property": "effective masses", "method": {"name": "r²SCAN+rVV10 without spin–orbit coupling or phonons, as the bare bands' conductivity masses, averaged over each edge's carriers at 300 K", "program": "The DFT code and BoltzTraP2 26.3.1", "known_error": "In our tests on two lead chalcogenides, of whose gaps spin–orbit coupling takes much, masses without it were about four times the measured ones or more."}, "notes": ["A carrier's mass is the harmonic mean over directions.", "The distance to the next band is the least at one k-point, among the states within 0.1 eV of the edge.", "Coordinates of k are in the reciprocal axes of the conventional cell.", "The remaining notes are on the crystal's structure and ground state.", "Without spin–orbit coupling, the gap in r²SCAN+rVV10 of a compound of Pb, Bi or Po can be far wider than the real one, as it is in PbTe and Bi₂Te₃.", "With spin–orbit coupling a gap in r²SCAN+rVV10 is usually too narrow, so it needn't be nearer the real one than the gap without."], "caution": "Some of these results are doubtful; see the notes after them.", "values": {"electron_mass_mₑ": 0.83, "electron_masses_by_direction_mₑ": {"in the ab plane": 0.78, "along c": 0.96}, "electron_density_of_states_mass_mₑ": 1.6, "effective_density_of_conduction_states_at_300_K_per_cm3": 5e+19, "conduction_bottom_at": "zone-boundary point k = (0, 0, 1.5)", "distance_to_the_next_conduction_band_eV": 0.39, "hole_mass_mₑ": 0.63, "hole_masses_by_direction_mₑ": {"in the ab plane": 0.97, "along c": 0.37}, "hole_density_of_states_mass_mₑ": 0.96, "effective_density_of_valence_states_at_300_K_per_cm3": 2.4e+19, "valence_top_at": "zone-boundary point k = (0, 0, 1.5)", "distance_to_the_next_valence_band_eV": 0.6}, "structure": {"cell": {"a": 3.987, "c": 28.801}, "sites": [["Sc", "3a", 0, 0, 0], ["Bi", "3a", 0, 0, 0.2025], ["Se", "3a", 0, 0, 0.3784], ["Se", "3a", 0, 0, 0.6088], ["Se", "3a", 0, 0, 0.8137]], "relaxed_in": "r²SCAN+rVV10", "starting_structure": "a guess, made by putting other elements into a structure that a learned potential had relaxed, and scaling its cell"}, "ground_state": {"method": "r²SCAN+rVV10", "program": "dft", "energy_above_hull_meV_per_atom": 42, "magnetic_order": "none"}, "notes_on_the_results": {"notes": ["Spin–orbit coupling, which is left out, takes much of HSE06's gap, so the real masses may be far from these, and even several times lighter."]}, "run_times": {"this_property": ["r²SCAN+rVV10 single point with band energies, 2 runs (5 atoms, 100 k-points): 6 s (bands at 12 k-points) and 13 s (bands at 60 k-points) on 4 vCPUs (AMD EPYC).", "r²SCAN+rVV10 single point with band energies, 4 runs (5 atoms, 100 k-points): from 11 s (bands at 264 k-points) to 12 s (bands at 320 k-points) on 16 vCPUs (AMD EPYC), summing to 46 s.", "BoltzTraP2, band interpolation and Boltzmann transport (5 atoms, 3 bands, 551 irreducible k-points): 39 s on 4 vCPUs (AMD EPYC).", "Together these used 16 vCPU-minutes."]}}